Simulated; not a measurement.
{"formula": "SmFe3(BO3)4", "space_group": "R32", "property": "phonon spectrum", "method": {"name": "harmonic phonons by finite displacements in r²SCAN+U", "program": "Our DFT code for the forces and phonopy 4.13 for the interpolation, with our own scripts for the force constants and sums", "known_error": "In our tests of r²SCAN, 11 of 136 crystals with a measured structure had an imaginary mode, and in 7 crystals whose lowest mode was at 20i to 73i cm⁻¹, VASP's lay within 9 cm⁻¹ of it."}, "notes": ["The LO–TO splitting is from Born charges and ε∞ found by perturbation theory in our DFT code with PBEsol+U, on the crystal as relaxed in PBEsol+U, with a U of 3.5 eV on Fe, so the longitudinal modes and the highest frequency are less sure than the rest.", "The optical frequencies at Γ are without the shift of the longitudinal modes.", "The zone's boundary is listed only where a wave doubles the cell.", "A negative frequency is an imaginary one.", "Wavevectors q are in the reciprocal axes of the conventional cell. After ≡ comes the shortest equivalent one.", "Our tests of these vibrations against measurement had no crystal with a partly filled 4f shell in the core.", "The remaining notes are on the crystal's structure and ground state.", "Sm is calculated as trivalent, with its 4f electrons held in the core, so their moment and levels are left out. Its PAW file is pslibrary's, regenerated with an added f projector that was set by agreement with VASP.", "Sm's empty 4f level may really lie below the conduction band, and narrow the gap.", "In our tests on oxides, the gap in r²SCAN with a U missed measured ones by 0.5 eV on average, and was about as often too wide as too narrow.", "r²SCAN+U can choose the wrong magnetic order, or give one to a crystal that really has none."], "caution": "Some of these results are doubtful; see the notes after them.", "structure": {"cell": {"a": 9.59, "c": 7.614}, "sites": [["Sm", "3a", 0, 0, 0], ["Fe", "9d", 0.4509, 0, 0], ["B", "3b", 0, 0, 0.5], ["B", "9e", 0.5517, 0, 0.5], ["O", "9e", 0.1437, 0, 0.5], ["O", "9e", 0.4083, 0, 0.5], ["O", "18f", 0.0241, 0.8119, 0.1835]], "relaxed_in": "r²SCAN+U (U = 2.5 eV on Fe)", "starting_structure": "a measured one from the Crystallography Open Database"}, "values": {"has_imaginary_modes": true, "most_imaginary_frequency_cm-1": -23, "most_imaginary_at": "q = (1, 0, 0)", "highest_frequency_cm-1": 1410, "optical_frequencies_at_gamma_cm-1": [34, 86, 86, 157, 157, 158, 177, 191, 191, 193, 198, 231, 231, 251, 261, 261, 271, 271, 290, 300, 310, 310, 350, 350, 361, 383, 383, 387, 387, 391, 437, 437, 470, 578, 578, 624, 625, 625, 633, 664, 664, 682, 730, 730, 737, 952, 969, 969, 988, 1211, 1211, 1234, 1234, 1245, 1281, 1300, 1300], "highest_longitudinal_frequency_at_gamma_cm-1": 1401, "frequencies_at_zone_boundary_cm-1": {"q = (0, 1/2, 1) ≡ (1/2, 1/2, 0)": [33, 52, 97, 125, 134, 151, 165, 183, 185, 203, 204, 210, 234, 236, 245, 248, 254, 254, 270, 287, 289, 292, 306, 313, 331, 334, 339, 358, 362, 369, 375, 400, 405, 411, 430, 471, 590, 592, 605, 616, 628, 652, 660, 661, 685, 725, 740, 745, 961, 973, 975, 984, 1205, 1206, 1223, 1258, 1275, 1288, 1302, 1410], "q = (1/2, 0, 1/2)": [44, 68, 106, 118, 120, 138, 147, 161, 185, 188, 195, 214, 220, 222, 235, 240, 242, 250, 274, 275, 280, 285, 311, 313, 321, 335, 343, 361, 369, 382, 387, 396, 396, 430, 448, 464, 582, 595, 612, 619, 628, 640, 659, 666, 714, 716, 737, 748, 953, 973, 979, 980, 1208, 1224, 1231, 1248, 1258, 1291, 1310, 1352], "q = (0, 0, 3/2) ≡ (0, 1, 1/2)": [91, 103, 103, 125, 125, 152, 152, 174, 191, 199, 199, 223, 234, 234, 248, 248, 265, 265, 282, 291, 291, 298, 313, 327, 329, 329, 334, 358, 358, 369, 371, 380, 380, 457, 457, 464, 585, 585, 588, 626, 626, 647, 661, 661, 703, 703, 735, 748, 957, 980, 980, 984, 1200, 1200, 1208, 1257, 1257, 1339, 1355, 1355]}, "dispersion_cm-1": {"(ζ, 0, 0)": {"ζ = 0": [0, 0, 0, 34, 86, 94, 157, 157, 158, 177, 191, 192, 193, 198, 231, 231, 251, 261, 264, 271, 281, 290, 300, 310, 326, 350, 354, 361, 383, 384, 387, 391, 436, 437, 470, 474, 578, 579, 624, 625, 625, 633, 664, 667, 682, 730, 732, 737, 952, 969, 969, 988, 1211, 1229, 1234, 1245, 1266, 1281, 1300, 1401], "ζ = 3/4*": [23, 83, 93, 113, 134, 151, 167, 175, 183, 200, 207, 223, 227, 235, 242, 246, 256, 259, 268, 278, 288, 293, 307, 318, 321, 332, 344, 352, 362, 369, 379, 393, 403, 420, 443, 477, 577, 591, 598, 619, 633, 650, 661, 666, 685, 726, 731, 754, 957, 974, 979, 982, 1200, 1209, 1221, 1258, 1267, 1290, 1325, 1397], "ζ = 1": [-23, 94, 99, 115, 138, 163, 167, 176, 187, 192, 199, 225, 231, 232, 238, 257, 257, 259, 271, 277, 293, 296, 303, 317, 324, 330, 345, 359, 360, 365, 371, 387, 399, 416, 460, 477, 575, 591, 594, 622, 636, 651, 662, 663, 685, 727, 730, 756, 956, 974, 980, 985, 1199, 1206, 1217, 1254, 1265, 1287, 1331, 1402], "ζ = 3/2": [33, 52, 97, 125, 134, 151, 165, 183, 185, 203, 204, 210, 234, 236, 245, 248, 254, 254, 270, 287, 289, 292, 306, 313, 331, 334, 339, 358, 362, 369, 375, 400, 405, 411, 430, 471, 590, 592, 605, 616, 628, 652, 660, 661, 685, 725, 740, 745, 961, 973, 975, 984, 1205, 1206, 1223, 1258, 1275, 1288, 1302, 1410]}, "(ζ, ζ, 0)": {"ζ = 0": [0, 0, 0, 34, 86, 94, 157, 157, 158, 177, 191, 192, 193, 198, 231, 231, 251, 261, 264, 271, 281, 290, 300, 310, 326, 350, 354, 361, 383, 384, 387, 391, 436, 437, 470, 474, 578, 579, 624, 625, 625, 633, 664, 667, 682, 730, 732, 737, 952, 969, 969, 988, 1211, 1229, 1234, 1245, 1266, 1281, 1300, 1401], "ζ = 1/3*": [30, 57, 83, 114, 121, 142, 171, 176, 186, 196, 202, 210, 212, 227, 235, 247, 258, 259, 267, 281, 282, 292, 301, 311, 328, 335, 348, 353, 367, 371, 381, 399, 408, 429, 432, 473, 587, 594, 608, 619, 627, 644, 662, 663, 684, 726, 737, 743, 957, 972, 978, 983, 1206, 1210, 1225, 1257, 1277, 1283, 1303, 1407], "ζ = 1/2": [33, 52, 97, 125, 134, 151, 165, 183, 185, 203, 204, 210, 234, 236, 245, 248, 254, 254, 270, 287, 289, 292, 306, 313, 331, 334, 339, 358, 362, 369, 375, 400, 405, 411, 430, 471, 590, 592, 605, 616, 628, 652, 660, 661, 685, 725, 740, 745, 961, 973, 975, 984, 1205, 1206, 1223, 1258, 1275, 1288, 1302, 1410]}, "(0, 0, ζ)": {"ζ = 0": [0, 0, 0, 53, 86, 86, 157, 157, 165, 177, 191, 191, 196, 201, 231, 231, 261, 261, 264, 271, 271, 300, 310, 310, 319, 350, 350, 379, 383, 383, 387, 387, 437, 437, 444, 470, 578, 578, 624, 625, 625, 633, 664, 664, 721, 730, 730, 768, 952, 969, 969, 988, 1211, 1211, 1234, 1234, 1245, 1284, 1300, 1300], "ζ = 3/4*": [49, 90, 100, 103, 122, 159, 170, 178, 185, 194, 199, 208, 216, 236, 239, 242, 254, 254, 257, 274, 281, 300, 301, 307, 329, 337, 341, 355, 357, 368, 389, 397, 400, 425, 450, 474, 567, 591, 600, 622, 632, 650, 665, 667, 695, 726, 732, 767, 957, 973, 976, 984, 1198, 1209, 1227, 1256, 1264, 1276, 1321, 1374], "ζ = 1": [-23, 94, 99, 115, 138, 163, 167, 176, 187, 192, 199, 225, 231, 232, 238, 257, 257, 259, 271, 277, 293, 296, 303, 317, 324, 330, 345, 359, 360, 365, 371, 387, 399, 416, 460, 477, 575, 591, 594, 622, 636, 651, 662, 663, 685, 727, 730, 756, 956, 974, 980, 985, 1199, 1206, 1217, 1254, 1265, 1287, 1331, 1402], "ζ = 3/2": [91, 103, 103, 125, 125, 152, 152, 174, 191, 199, 199, 223, 234, 234, 248, 248, 265, 265, 282, 291, 291, 298, 313, 327, 329, 329, 334, 358, 358, 369, 371, 380, 380, 457, 457, 464, 585, 585, 588, 626, 626, 647, 661, 661, 703, 703, 735, 748, 957, 980, 980, 984, 1200, 1200, 1208, 1257, 1257, 1339, 1355, 1355]}}, "density_of_states": {"bin_width_cm-1": 100, "percent_of_modes": [5, 13, 19, 17, 6, 4, 11, 6, 0, 7, 0, 0, 10, 3, 0], "percent_imaginary": "<0.1"}, "mean_frequency_cm-1": null, "zero_point_energy_meV_per_atom": null, "vibrational_entropy_J_per_K_mol_atoms": null, "isochoric_heat_capacity_J_per_K_mol_atoms": null}, "ground_state": {"method": "r²SCAN+U", "program": "our DFT code", "energy_above_hull_meV_per_atom": 16, "magnetic_order_without_4f_moments": "antiferromagnetic"}, "notes_on_the_results": {"notes": ["The force constants are from frozen waves at 4 distinct wavevectors, on a superlattice that is at least 12 Å across. One more wave was calculated, where the interpolation was imaginary.", "There are imaginary modes at 1 of the 5 wavevectors that were calculated. The lowest calculated mode is 23i cm⁻¹ at q = (1, 0, 0), a wave that triples the cell. It has 80% of its kinetic energy on O and 13% on Fe. O moves furthest. So the crystal would probably distort at 0 K, unless zero-point motion prevents it. Heat can make such a structure stable, which harmonic phonons can't show.", "The sums over the modes don't count as values, since they need every mode to be real. With every imaginary mode taken as a real one of the same size, the sums over the zone give a mean frequency of 524 cm⁻¹, a zero-point energy of 97.5 meV per atom, and at 298 K an entropy of 15.2 and a heat capacity of 15.8 J/(K·mol of atoms). The lowest gap in the spectrum runs from 477 to 567 cm⁻¹.", "The forces are those of its calculated antiferromagnetic order at 0 K.", "The dispersion's lines are in the reciprocal axes of the conventional cell, and run from Γ up to the wave that doubles the primitive cell. A point with * is interpolated, which is least sure for the lowest branches, and can make a real mode imaginary. At ζ = 0 the longitudinal modes have their shift for that direction. Here the interpolation may well make the lowest modes too soft.", "The remaining notes are on the crystal's structure and ground state.", "Learned potentials relaxed some other structures of this formula and put them higher, and DFT didn't calculate them, so one may still be lower."]}, "run_times": {"this_property": ["Our DFT code, r²SCAN+U single point, 123 runs (spin-polarised): from 22 s (40 atoms, 4×4×4 k-mesh) to 1.9 min (120 atoms, 18 k-points) on 16 vCPUs (AMD EPYC), summing to 2.3 h.", "Our DFT code, PBEsol+U single point (40 atoms, 3×3×3 k-mesh, spin-polarised): 32 s on 4 vCPUs (AMD EPYC).", "Our DFT code, PBEsol+U single point (40 atoms, 108 k-points, spin-polarised): 25 s on 16 vCPUs (AMD EPYC).", "Our DFT code, PBEsol+U relaxation (40 atoms, 3×3×3 k-mesh, spin-polarised, 5 steps): 45 s on 16 vCPUs (AMD EPYC).", "Our DFT code, PBEsol+U single point with band energies, 2 runs (40 atoms, 108 k-points, spin-polarised): 57 s (bands at 28 k-points) and 75 s (bands at 43 k-points) on 16 vCPUs (AMD EPYC).", "Our DFT code, PBEsol+U DFPT permittivity and Born charges with their ground state (40 atoms, 50 k-points, 72-point k-mesh for the field's response in a reduced basis, spin-polarised): 8.6 min on 16 vCPUs (AMD EPYC).", "phonopy, phonon spectrum and thermal properties from given force constants (20 atoms): 5 s on 4 vCPUs (AMD EPYC).", "phonopy, phonon density of states from given force constants (20 atoms): 3 s on 4 vCPUs (AMD EPYC).", "phonopy, phonon dispersion from given force constants (20 atoms): 3 s on 4 vCPUs (AMD EPYC).", "Together these used 40 vCPU-hours."]}}